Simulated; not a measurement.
{"formula": "Tl5I2Br3", "space_group": "C2/m", "property": "band gap under pressure", "method": {"name": "r²SCAN+rVV10, from cells of slightly less and more volume with the shape and atoms relaxed, at 0 K", "program": "dft", "known_error": "In our tests of r²SCAN on nine mostly stiff crystals without moments, the gap's dE/d ln V was on average 1.0 eV from the measured one and its dE/dP 7 meV per GPa, though a soft crystal's error per GPa can be many times that."}, "notes": ["The slopes leave out spin–orbit coupling, which can change them.", "The remaining notes are on the crystal's structure and ground state.", "Without spin–orbit coupling, the gap in r²SCAN+rVV10 of a halide of Tl or Pb is typically about 10% too narrow.", "With spin–orbit coupling a gap in r²SCAN+rVV10 is usually too narrow, so it needn't be nearer the real one than the gap without."], "values": {"gap_slope_with_pressure_meV_per_GPa": -144, "gap_slope_with_log_volume_eV": 2.56, "least_direct_gap_slope_with_log_volume_eV": 2.72, "hydrostatic_bulk_modulus_GPa": 17.8}, "structure": {"cell": {"a": 17.116, "b": 4.635, "c": 11.994, "beta": 126.41}, "sites": [["Tl", "2a", 0, 0, 0], ["Tl", "4i", 0.0963, 0, 0.4216], ["Tl", "4i", 0.2878, 0, 0.1976], ["I", "4i", 0.3458, 0, 0.7376], ["Br", "2d", 0, 0.5, 0.5], ["Br", "4i", 0.1166, 0, 0.8651]], "relaxed_in": "r²SCAN+rVV10", "starting_structure": "a calculated one from the Alexandria database"}, "ground_state": {"method": "r²SCAN+rVV10", "program": "dft", "energy_above_hull_meV_per_atom": 41, "band_gap_eV": 2.26, "band_gap_with_spin_orbit_eV": 2.01, "magnetic_order": "none"}, "notes_on_the_results": {"notes": ["With 2% less and more volume (steps of 0.02 in ln V), and the shape and atoms relaxed, the pressure changes by +0.37 and −0.34 GPa, which is a bulk modulus of 17.8 GPa. Each 1% of volume changes a by 0.17%, b by 0.39% and c by 0.42%, and the angles too.", "The r²SCAN+rVV10 gap changes by −54 meV when squeezed and by +49 meV when stretched, so dE/d ln V is 2.56 eV and dE/dP is −144.1 meV per GPa.", "The least direct gap changes by −54 meV when squeezed and by +55 meV when stretched, so its dE/d ln V is 2.72 eV and its dE/dP is −152.8 meV per GPa."]}, "run_times": {"this_property": ["r²SCAN+rVV10 relaxation in a fixed cell, 7 runs (10 atoms, 120 k-points): from 7 s (2 steps) to 20 s (3 steps) on 16 vCPUs, summing to 81 s.", "r²SCAN+rVV10 single point with band energies, 3 runs (10 atoms, bands at 42 k-points): from 4 s (30 k-points) to 10 s (24 k-points) on 16 vCPUs, summing to 19 s.", "Together these used 27 vCPU-minutes."]}}